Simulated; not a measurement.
{"formula": "C2H7O8PSr", "space_group": "P2_1/c", "property": "band gap under pressure", "method": {"name": "r²SCAN+rVV10, from cells of slightly less and more volume with the shape and atoms relaxed, at 0 K", "program": "dft", "known_error": "In our tests of r²SCAN on nine mostly stiff crystals without moments, the gap's dE/d ln V was on average 1.0 eV from the measured one and its dE/dP 7 meV per GPa, though a soft crystal's error per GPa can be many times that."}, "notes": ["The remaining notes are on the crystal's structure and ground state.", "The gap in r²SCAN+rVV10 is typically 20 to 30% too narrow, by our tests."], "caution": "Some of these results are doubtful; see the notes after them.", "values": {"gap_slope_with_pressure_meV_per_GPa": -14.2, "gap_slope_with_log_volume_eV": 0.59, "least_direct_gap_slope_with_log_volume_eV": 0.23, "hydrostatic_bulk_modulus_GPa": 41.6}, "structure": {"cell": {"a": 6.107, "b": 11.149, "c": 11.873, "beta": 118.81}, "sites": [["Sr", "4e", 0.1445, 0.0819, 0.1915], ["H", "4e", 0.0521, 0.6468, 0.7851], ["H", "4e", 0.2269, 0.5735, 0.1702], ["H", "4e", 0.2411, 0.1292, 0.5085], ["H", "4e", 0.3238, 0.6381, 0.2968], ["H", "4e", 0.3443, 0.6301, 0.5942], ["H", "4e", 0.4327, 0.0436, 0.812], ["H", "4e", 0.4831, 0.1888, 0.7176], ["C", "4e", 0.2013, 0.195, 0.9288], ["C", "4e", 0.3547, 0.211, 0.5295], ["P", "4e", 0.359, 0.6732, 0.98], ["O", "4e", 0.1484, 0.0981, 0.9629], ["O", "4e", 0.1395, 0.2235, 0.8138], ["O", "4e", 0.2113, 0.5721, 0.2486], ["O", "4e", 0.1946, 0.5959, 0.8559], ["O", "4e", 0.2224, 0.7093, 0.4652], ["O", "4e", 0.4205, 0.2435, 0.1532], ["O", "4e", 0.4189, 0.5869, 0.6782], ["O", "4e", 0.4284, 0.6003, 0.0988]], "relaxed_in": "r²SCAN+rVV10", "starting_structure": "a measured one from the Crystallography Open Database"}, "ground_state": {"method": "r²SCAN+rVV10", "program": "dft", "energy_above_hull_meV_per_atom": 91, "band_gap_eV": 5.62, "magnetic_order": "none"}, "notes_on_the_results": {"notes": ["With 2% less and more volume (steps of 0.02 in ln V), and the shape and atoms relaxed, the pressure changes by +0.86 and −0.80 GPa, which is a bulk modulus of 41.6 GPa. Each 1% of volume changes a by 0.66%, b by 0.22% and c by 0.23%, and the angles too.", "The r²SCAN+rVV10 gap changes by −14 meV when squeezed and by +9 meV when stretched, so dE/d ln V is 0.59 eV and dE/dP is −14.2 meV per GPa.", "The least direct gap changes by −6 meV when squeezed and by +3 meV when stretched, so its dE/d ln V is 0.23 eV and its dE/dP is −5.6 meV per GPa. The two sides differ, so that slope is rough.", "A slope of under 1 eV in the volume is within the method's error, so even its sign is unsure."]}, "run_times": {"this_property": ["r²SCAN+rVV10 relaxation in a fixed cell, 7 runs (76 atoms, 60 k-points): from 47 s (5 steps) to 1.8 min (10 steps) on 16 vCPUs, summing to 8.4 min.", "r²SCAN+rVV10 single point with band energies, 3 runs (76 atoms, 16 k-points, bands at 36 k-points): 23 to 27 s each on 16 vCPUs (AMD EPYC), summing to 76 s.", "Together these used 2.6 vCPU-hours."]}}